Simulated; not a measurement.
{"formula": "CrMnZn2", "space_group": "Pm", "property": "Bader charges", "method": {"name": "r²SCAN, with Bader's analysis of the density", "program": "our DFT code", "known_error": "In our tests on over 100 crystals, our DFT code's and VASP's mean charges of an element differed by 0.01 e in the median, and by about 0.3 e at most, in perchlorates, where our DFT code's match a calculation with all the electrons."}, "notes": ["A Bader charge is not an oxidation state: in a salt it's usually smaller, and in an alloy it also counts how the atoms share the space.", "Our own script averages the atoms' charges, and gives any maximum of the density on a bond between two like atoms of a non-metal or metalloid to those atoms.", "Electrons between the atoms, as in an electride, count as an atom's unless the density has a maximum there.", "The remaining notes are on the crystal's structure and ground state.", "r²SCAN puts the magnetic metals Cr, Fe and Co too low in energy beside many of their compounds, so one that has been made can seem unstable, most of all where that element is among its competing phases.", "r²SCAN can give a metal moments that are too large, or that the real one lacks, and can choose the wrong order."], "values": {"mean_charges_e": {"Cr": 0.35, "Mn": 0.2, "Zn": -0.28}, "mean_basin_volumes_Å3": {"Cr": 13.3, "Mn": 13.7, "Zn": 14.7}}, "structure": {"cell": {"a": 2.665, "b": 4.261, "c": 5.013, "beta": 97.61}, "sites": [["Cr", "1a", 0, 0, 0], ["Mn", "1b", 0.1802, 0.5, 0.736], ["Zn", "1a", 0.558, 0, 0.5019], ["Zn", "1b", 0.6066, 0.5, 0.2333]], "relaxed_in": "r²SCAN", "starting_structure": "a calculated one from the Alexandria database"}, "ground_state": {"method": "r²SCAN", "program": "our DFT code", "energy_above_hull_meV_per_atom": 69, "magnetic_order": "antiferromagnetic"}, "notes_on_the_results": {"notes": ["The remaining notes are on the crystal's structure and ground state.", "The crystal's relaxation began in space group P4mm with 4 atoms in the primitive cell, and didn't keep that symmetry."]}, "run_times": {"this_property": ["Our DFT code, r²SCAN single point with Bader charges (8 atoms, 756 k-points, spin-polarised): 75 s on 16 vCPUs (Intel Xeon)."]}}